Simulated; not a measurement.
{"formula": "BiAl2S4", "space_group": "P4/nnc", "property": "point defect", "of": {"defect": "Se on S's site"}, "method": {"name": "r²SCAN supercell at one k-point, searched from several starting structures in PBEsol, corrected for its size, and set against HSE06's band edges", "program": "VASP 6.6.1, with our DFT code for the band edges and the permittivity, and pydefect 0.10.1 for the correction", "known_error": "This sort of defect wasn't checked systematically, but donors' levels deeper than 0.1 eV were 0.4 eV from measured ones on average, and anion vacancies' 0.6 eV; formation energies were 0.5 eV off for Schottky and Frenkel pairs, nearly all in halides, and a like calculation of neutral oxygen vacancies was 0.8 eV off."}, "notes": ["Charges from +2 to −2 were calculated, in a supercell of 56 atoms whose images lie 10.8 Å apart. There, at one mean-value k-point, away from Γ, VASP relaxed 15 defect structures with PBEsol, and then, with r²SCAN, the best at each charge that the defect held. A relaxation stops, often at its first step in the second functional, once it is predicted to gain under 4 meV more in the first or 8 meV in the second, and that gain is counted. One that runs out of steps may have up to 50 meV left. The size correction (after Kumagai and Oba) uses a static permittivity of 7.6 to 15.8 by axis.", "An electron that might trap itself beside it wasn't sought. Only the nearest neighbours are listed, so longer bonds may be left out. In such a compound of Bi, HSE06's gap may be too wide as well as too narrow, and the levels' depths err with it. The edges' error also passes into the formation energies of charged states, and of those with a shallow or localised carrier.", "The remaining notes are on the crystal's structure and ground state.", "Without spin–orbit coupling, the gap in r²SCAN of a compound of Pb, Bi or Po can be far wider than the real one, as it is in PbTe and Bi₂Te₃.", "With spin–orbit coupling a gap in r²SCAN is usually too narrow, so it needn't be nearer the real one than the gap without."], "caution": "Some of these results are doubtful; see the notes after them.", "structure": {"origin_choice": 2, "cell": {"a": 7.621, "c": 11.944}, "sites": [["Bi", "4e", 0.25, 0.25, 0.1188], ["Al", "4c", 0.25, 0.75, 0.75], ["Al", "4d", 0.25, 0.75, 0], ["S", "16k", 0.0895, 0.5944, 0.6251]], "relaxed_in": "r²SCAN", "starting_structure": "a calculated one from the Materials Project"}, "values": {"host_band_gap_eV": 3.38, "stable_charges": [0], "further_charges_may_be_stable": true, "transition_levels": [], "formation_energy_with_fermi_level_at_valence_band_top_eV": {"0": 0.02}, "formation_energy_with_fermi_level_in_mid_gap_eV": 0.02, "growth_for_these_energies": {"favours_the_defect": "most", "chemical_potentials_from_elements_at_0_K_eV": {"Se": -0.7, "S": -0.99}, "in_equilibrium_with": ["solid BiAl₂Se₄ from the Materials Project"]}}, "ground_state": {"method": "r²SCAN", "program": "our DFT code", "energy_above_hull_meV_per_atom": 0, "magnetic_order": "none"}, "notes_on_the_results": {"notes": ["Aligned by the mean electrostatic potential, HSE06's valence-band top lies 0.30 eV below r²SCAN's, and its conduction-band bottom 0.11 eV above r²SCAN's, whose gap is 2.97 eV with the supercell's settings. These values leave out spin–orbit coupling, which narrows the ground state's gap by 0.96 eV. Unless it is said below, a deep level stays put while those edges move, so its depth changes by that edge's shift.", "At a charge of 0, it has 2 Al at 2.40 Å, where S had 2 Al at 2.27 Å. At a charge of +2, it has 2 Al at 2.39 Å, where S had 2 Al at 2.27 Å, and one Bi atom has moved 1.2 Å away from the defect's site.", "The following capture's numbers are only for information, and aren't settled, since the energy of one of its two charges isn't. At a charge of +1 the defect can capture an electron from the conduction-band bottom, which frees 3.03 eV. The atoms then move, by 8.6 amu^½ Å in mass-weighted distance, and give 0.61 eV to phonons, so the emission peaks at 2.41 eV. Of that relaxation, 0.15 eV is the correction for the cell's size, mostly for the ions' polarisation beyond it. The motion and its forces are only those within the cell. By the forces that set off that motion, the phonons' mean energy is 22 meV, and so the Huang–Rhys factor is 28. That makes the band 0.27 eV wide at half its height in the cold, and 0.43 eV at 300 K. The two states' parabolas cross 2.4 eV up, which is the classical barrier to capture without light. Any error in HSE06's gap passes into these energies. This capture is at the level (+1/0), 0.35 eV above the valence-band top and 3.03 eV below the conduction-band bottom. That isn't among the levels above, since the state at a charge of +1 misses being stable by 0.14 eV where it comes nearest. In that state the hole traps itself. It is shared by two Bi that were already bonded, and hold 32% and 20% of its orbital. Their bond lengthens from 3.14 to 3.18 Å. The first Bi's 3 bonds to S, of 2.85 Å, shorten by 0.04 Å, and its bond to Se, of 2.93 Å, shortens by 0.04 Å.", "At a charge of +2, but for the move of the valence-band top to HSE06's, holes are bound hardly more deeply than in the perfect crystal, if at all, and may lie on the host. So that charge isn't counted. The charge +1 misses being stable by 0.14 eV. But its hole is taken to move with the valence-band top from r²SCAN to HSE06, which adds 0.30 eV, while those at +2 aren't, in much the same structure. So it may be stable, and its energy and levels aren't settled. Whether a charge more positive than 0 is stable isn't known, since that turns on an energy that this method can't give.", "These numbers aren't settled, and are only for information. With the Fermi level at the valence-band top, the formation energy came out at −0.96 eV at a charge of +2 and −0.33 eV at +1. A localised carrier's energy is from an orbital of the distorted cell without it, and moves with its band edge from r²SCAN to HSE06. Counted from the valence-band top, the runs put the level (+2/0) at 0.49 eV."]}, "run_times": {"this_property": ["Our DFT code, r²SCAN single point (28 atoms, 18 k-points): 14 s on 4 vCPUs (AMD EPYC).", "Our DFT code, HSE06 single point with band energies (28 atoms, 18 k-points, bands at 4 k-points): 2.2 min on 32 vCPUs (AMD EPYC).", "Our DFT code, r²SCAN single point with band energies (28 atoms, 32 k-points, bands at 4 k-points): 23 s on 4 vCPUs (AMD EPYC).", "Our DFT code, r²SCAN DFPT Γ-point phonons, permittivity and Born charges with their ground state (28 atoms, 18 k-points, further k-points of its own for the field's response): 62 s on 16 vCPUs (AMD EPYC).", "pydefect, finite-size charge corrections, 39 runs: 2 to 10 s each on 4 vCPUs, summing to 2.8 min.", "Its runs, timed or not, include those on the perfect crystal, and any on an element, but not those behind its hull of competing phases."]}}